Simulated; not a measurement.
{"material": "amorphous B₃₂Ti₃₀Ta₂₃W₁₅", "nominal_atomic_percent": {"B": 32.0, "Ta": 23.0, "Ti": 30.0, "W": 15.0}, "how_its_cells_were_made": "The learned potential PET-MAD-S 1.6 cooled 6 melts of about 100 atoms (starting temperature 4400 to 4500 K) at 120 K/ps, with its pressure corrected to DFT's, to 45% of their starting temperature, and then to 300 K in a few ps. VASP, in r²SCAN at one k-point, without spin, then relaxed each glass's atoms and volume at 0 K. So fast a quench leaves more disorder than a real glass has, and the composition may really crystallise or unmix.", "cell": "Number 1 of 6. One cell's values scatter about the glass's.", "atoms_in_the_cell": {"B": 31, "Ta": 23, "Ti": 30, "W": 15}, "structure": {"method": "A learned potential's quench, relaxed in r²SCAN by VASP.", "cubic_cell_side_angstrom": 11.08, "positions_angstrom": {"B": [[9.43, 3.46, 1.0], [6.82, 8.71, 6.34], [5.23, 4.53, 9.72], [8.67, 5.42, 8.53], [3.91, 2.5, 4.89], [0.75, 4.47, 10.42], [0.7, 7.73, 7.48], [6.38, 9.53, 1.94], [3.79, 1.79, 0.36], [4.21, 0.31, 10.6], [1.32, 0.77, 5.49], [10.43, 8.74, 7.17], [7.37, 8.02, 9.38], [10.19, 10.5, 7.1], [7.93, 3.98, 0.15], [9.0, 3.02, 10.24], [8.6, 7.11, 0.76], [3.49, 7.74, 1.13], [9.84, 10.42, 3.23], [2.56, 9.05, 4.54], [8.61, 0.05, 6.71], [10.55, 8.77, 3.24], [9.65, 7.43, 4.26], [5.46, 7.52, 6.18], [3.57, 4.62, 9.28], [6.33, 2.37, 2.64], [5.7, 5.75, 5.74], [1.83, 4.97, 4.02], [9.59, 9.78, 10.02], [7.81, 0.51, 5.22], [1.33, 6.14, 2.93]], "Ta": [[2.75, 3.78, 0.04], [9.82, 6.51, 6.57], [9.22, 0.83, 9.11], [5.44, 8.56, 8.35], [1.79, 1.39, 1.7], [3.86, 2.86, 2.65], [2.99, 7.7, 6.91], [6.96, 6.12, 10.41], [9.69, 7.43, 9.25], [2.06, 1.09, 9.74], [5.72, 3.87, 0.81], [11.01, 2.37, 10.85], [1.52, 2.68, 4.38], [5.84, 4.58, 3.71], [3.27, 1.39, 6.75], [4.98, 9.15, 11.07], [6.0, 7.13, 1.94], [4.61, 2.34, 9.25], [10.37, 10.9, 0.85], [2.33, 10.04, 0.52], [5.39, 0.53, 1.52], [0.69, 4.14, 1.93], [7.38, 6.93, 4.64]], "Ti": [[8.11, 2.74, 4.22], [4.14, 9.3, 2.72], [5.59, 3.29, 6.5], [10.65, 8.45, 0.43], [1.48, 6.45, 0.49], [4.66, 5.66, 7.76], [4.35, 9.67, 5.89], [0.73, 7.63, 4.88], [1.35, 9.92, 6.42], [6.37, 0.11, 9.67], [7.27, 3.65, 9.04], [3.71, 10.47, 8.6], [10.32, 3.92, 8.46], [4.07, 7.09, 4.37], [8.2, 2.19, 6.86], [8.14, 5.11, 2.07], [7.76, 9.39, 0.05], [6.35, 9.61, 4.25], [3.29, 0.36, 4.13], [9.8, 5.25, 10.83], [1.6, 5.94, 8.93], [9.07, 9.37, 5.26], [10.52, 3.38, 5.97], [10.43, 5.13, 4.18], [2.6, 8.21, 9.65], [7.96, 1.76, 0.74], [10.2, 1.89, 2.64], [6.29, 0.09, 7.02], [0.36, 9.85, 8.98], [2.08, 3.48, 8.04]], "W": [[0.88, 10.55, 3.62], [1.68, 8.27, 2.49], [10.38, 6.72, 2.25], [7.17, 6.74, 7.55], [10.11, 0.79, 5.17], [8.44, 8.58, 2.54], [4.19, 6.28, 10.68], [7.91, 4.64, 6.18], [0.39, 1.32, 7.53], [1.33, 5.49, 6.29], [5.77, 1.34, 4.58], [7.86, 0.19, 2.9], [8.37, 9.37, 8.02], [3.47, 5.61, 2.22], [3.62, 4.6, 5.27]]}}, "density": {"method": "The volume that VASP's r²SCAN gave after the learned potential's quench.", "known_error": "Against 31 measured amorphous metals it was 3% high on average, and its root-mean-square error in a change was 9%.", "g_per_cm3": 10.6}, "resistivity": {"method": "Calculated by the Kubo–Greenwood formula, in r²SCAN without spin, by our plane-wave PAW DFT code, at 500 eV on a shifted 3×3×3 mesh. The formula's delta function is broadened to a half-width of 0.1 eV at 1/e of its height. The conductivity is averaged over the axes. The structure is VASP's relaxed one, with no thermal motion, so the temperature enters only by the Fermi function. Spin–orbit coupling, localisation beyond the cell, and a real sample's impurities, voids and surfaces are left out.", "known_error": "It narrowly missed our bar on 93 measured amorphous metals with under 40% of Mn, Fe and Co. It was about 10% low on average, and the root-mean-square error of the logarithm was 26% (32% among films), against 53% for one constant. By a split made afterwards, the 71 that are based on transition metals give 21% against 28%, with 83% of clearly different pairs in the right order, where our bar is 85%. All ten that measure over 300 µΩ cm came out at 0.4 to 0.7 of that. Only one of the 93 held nitrogen, and none was a boride or phosphide of an early transition metal.", "at_300_k_microohm_cm": 194.0, "at_other_broadenings_microohm_cm": {"0.05 eV": 197.0, "0.2 eV": 192.0, "0.4 eV": 184.0}, "notes_on_the_results": {"cautions": ["Among the checked alloys that were calculated at 100 to 200 µΩ cm, one constant did as well as this method (22%), so a small difference from another such alloy may not be real."]}}, "density_of_states": {"method": "Our sums over the same levels, in r²SCAN without spin, by our plane-wave PAW DFT code, each broadened by exp(−x²/s²) with s = 0.15 eV, and counting both spins.", "known_error": "It wasn't checked against measurements. A measured Sommerfeld coefficient is larger than the bare one, by the electrons' coupling to vibrations and spins.", "at_the_fermi_level_per_ev_and_atom": 0.59}, "run_times": ["r²SCAN ground state and Kubo–Greenwood sums in our DFT code (99 atoms): 170 s on 16 vCPUs (AMD EPYC)."]}